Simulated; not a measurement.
{"formula": "MgMn2(PO4)2", "space_group": "Amm2", "property": "electric field gradients and quadrupole couplings", "method": {"name": "r²SCAN+U (U = 1.7 eV on Mn)", "program": "dft", "known_error": "In our tests on 74 crystals, none a known magnet or with a U, 83 quadrupole couplings lay typically 10% from the measured ones, but small ones can be far off, and in four salts with nearly degenerate d orbitals Fe's Mössbauer splittings were mostly 1.6 to 3 times too large."}, "notes": ["The gradients are for atoms at rest. Vzz is the tensor's principal value of largest size. A coupling is the size of eQVzz/h, for the isotope's tabulated quadrupole moment Q (Stone, IAEA, INDC(NDS)-0833, 2021). A site's number counts its element's sites in the structure's order.", "The gradients are those of the magnetic state, whose order, uneven filling of the orbitals or slight distortion can give a site a gradient or an asymmetry that the structure's symmetry forbids. Where it makes a site's atoms differ, the largest is given. An NQR line leaves out the hyperfine field of that order, which would split it.", "The remaining notes are on the crystal's structure and ground state.", "In our tests on oxides of divalent Mn or Ni, the gap in r²SCAN with a U was mostly too narrow, by up to 1.8 eV.", "r²SCAN+U can choose the wrong magnetic order, or give one to a crystal that really has none."], "structure": {"cell": {"a": 6.361, "b": 5.572, "c": 8.35}, "sites": [["Mg", "2a", 0, 0, 0], ["Mn", "4c", 0.268, 0, 0.3364], ["P", "2a", 0, 0, 0.6782], ["P", "2b", 0.5, 0, 0.9716], ["O", "4c", 0.1957, 0, 0.5775], ["O", "4c", 0.2977, 0, 0.0763], ["O", "4d", 0, 0.2204, 0.7988], ["O", "4e", 0.5, 0.227, 0.8671]], "relaxed_in": "r²SCAN+U (U = 1.7 eV on Mn)", "starting_structure": "a calculated one from the Materials Project"}, "values": {"sites": {"Mg": {"Vzz_1e21_V_per_m2": -2.96, "asymmetry": 0.44, "isotope": "25Mg", "quadrupole_coupling_size_MHz": 14.3, "highest_NQR_line_MHz": 4.13}, "Mn": {"Vzz_1e21_V_per_m2": -3.38, "asymmetry": 0.63, "Vzz_axis": "towards a neighbouring O", "isotope": "55Mn", "quadrupole_coupling_size_MHz": 27.0, "highest_NQR_line_MHz": 7.59}, "P1": {"Vzz_1e21_V_per_m2": 3.39, "asymmetry": 0.78}, "P2": {"Vzz_1e21_V_per_m2": -1.65, "asymmetry": 0.17}, "O1": {"Vzz_1e21_V_per_m2": 8.35, "asymmetry": 0.1, "isotope": "17O", "quadrupole_coupling_size_MHz": 5.17, "highest_NQR_line_MHz": 1.55}, "O2": {"Vzz_1e21_V_per_m2": 10.2, "asymmetry": 0.7, "isotope": "17O", "quadrupole_coupling_size_MHz": 6.34, "highest_NQR_line_MHz": 1.76}, "O3": {"Vzz_1e21_V_per_m2": 8.16, "asymmetry": 0.31, "isotope": "17O", "quadrupole_coupling_size_MHz": 5.05, "highest_NQR_line_MHz": 1.49}, "O4": {"Vzz_1e21_V_per_m2": 9.92, "asymmetry": 0.41, "isotope": "17O", "quadrupole_coupling_size_MHz": 6.14, "highest_NQR_line_MHz": 1.79}}}, "ground_state": {"method": "r²SCAN+U", "program": "dft", "energy_above_hull_meV_per_atom": 80, "magnetic_order": "antiferromagnetic"}, "notes_on_the_results": {"notes": ["By Löwdin's projections, Mn's d orbitals hold 5.21 electrons, and dxy + dx²−y² − (dxz + dyz)/2 − dz² is −0.01, with z along the axis of Vzz. These counts move charge from anions to cations, so they compare only between sites with like neighbours, and to about 0.03 electron. A positive imbalance makes Vzz more positive, but uneven p orbitals, which aren't counted, often outweigh it.", "The remaining notes are on the crystal's structure and ground state.", "Another structure of this formula, one from the Materials Project in space group P-1, lies 47 meV per atom below the crystal."]}, "run_times": {"this_property": ["r²SCAN+U single point with electric field gradients (13 atoms, 288 k-points, spin-polarised): 44 s on 16 vCPUs (Intel Xeon).", "r²SCAN+U single point (13 atoms, 288 k-points, spin-polarised): 49 s on 16 vCPUs (Intel Xeon).", "Together these used 25 vCPU-minutes."]}}